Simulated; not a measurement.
{"film": "Ir", "face": "Ir(100)", "precursor": "Ir(CH2CHCH2)(CO)3", "co_reactants": ["HCOOH"], "about": "A calculated cycle of thermal atomic layer deposition (ALD), in growth on one face of the film itself, so it says nothing of nucleation on another material. Its values are calculated, and use a measurement only where they say so. The precursor and the process may never have been tried, and volatility wasn't calculated. * marks an adsorbed species, (g) a gas and (s) a solid. Formulas show which atoms are joined, and no multiple bonds.", "caveat": "In rev-vdW-DF2's tests of this slab with Cl, CO and an adatom, a finer k-mesh than the energies' moved an energy of adsorption by up to 0.009 eV (0.5%), a wider cell (where the site was the same) by 0.02 eV (0.9%), and more held layers by 0.06 eV (3.3%), where the percentages are of those energies' mean size. This face is as it was cut. A real clean Ir(100) takes on a denser, nearly hexagonal top layer, which many adsorbates undo, and which wasn't calculated.", "series": ["Thermal ALD on Ir(100) with HCOOH, in which the metal's precursor changes", "Thermal ALD on Ir(100) from Ir(CH2CHCH2)(CO)3, in which the co-reactant changes", "Thermal ALD from Ir(CH2CHCH2)(CO)3 and HCOOH, in which the film or its face changes"], "conditions": "Ir(CH2CHCH2)(CO)3 at 10 Pa for 2 s, then HCOOH at 100 Pa for 10 s, each followed by 5 s in vacuum.", "method": {"slab": "The slab was cut from the crystal at rev-vdW-DF2's lattice (a = 3.859 Å), and is 7.7 Å thick, with its lowest 60% of atoms held. In rev-vdW-DF2 its surface energy is 22% above that of the lowest face that was tried, (111).", "dft": "Plane-wave PAW DFT in our DFT code. Each adsorbed fragment and each step was calculated alone on a slab about 11 to 14 Å wide. Learned potentials proposed poses and paths, and rev-vdW-DF2 gave the structures and the adsorbates' harmonic vibrations. r²SCAN+rVV10, optB88-vdW and RPBE are single points on those. optB88-vdW is close kin to rev-vdW-DF2, so their agreement shows little. RPBE has no dispersion, and can leave a molecule unbound on those structures, which acts as a false barrier to its landing, so its kinetics means little for bulky precursors.", "network": "The steps were listed by rule: the loss of each ligand, the scissions of small fragments, chosen transfers of H and of ligands, and the ways to volatile products. A step outside that list may be faster. A metal complex or silane that any of our cycles doses is taken only in the pose in which it lands, even where a step makes it on the face. Some have a form that is lower by 0.2 to about 2 eV, so such a step can be far too slow. A larger ligand breaks down only by the one or two routes that a rough search with the learned potential PET-MAD found easiest, and takes H in one order. That choice matters: for one Ru precursor, adding other cycles' carbon fragments cut the growth 7 to 600 times, and the precursor's own deposition thousands of times.", "rates": "Harmonic transition-state theory, on the adsorbates' own modes less a saddle's lowest, with those under 50 cm⁻¹ raised to that, and ideal gases with their full entropy. There's no tunnelling, and equivalent paths count once. Diffusion and a molecule's landing in its adsorbed state are assumed to have no barrier. An atom joins or leaves a solid, with no barrier, as a bare adatom. On a flat face a lone one usually lies well above the solid, so the last ligand may leave more easily at a real step or island. A metal atom can also do so with one of the face's O, as at a kink, and in a further run with one halogen. Either can give etching, which may or may not be real. Where DFT's layers of a compound film's own elements, or of Al or Zn, gather into islands, atoms also pass straight between those and the solids, which can speed etching as well as growth, though a step's values are a lone adatom's. Other atoms first have to leave theirs.", "simulation": "Our own mean-field rate equations, with 15 sites a nm² and nothing fitted to measurements, ran from the clean face for up to 100 cycles. Residues can go on building up for thousands, so even a growth that isn't marked as still changing may later fall, or stop. By-products never return, one with a metal, Si or B but no C or H leaves no faster than its vapour pressure in that functional allows (where it isn't also a reactant, and the calculated solids and 100 Pa of O2 can make it up; RPBE's is often many powers of ten above the others', and can give false etching), and the face keeps its structure. In a cycle, residues stay on top and block the face, and a solid that their chemical potentials favour is only noted. The precursor was also run by itself, on the steps that all its cycles on this face share, and once more with its metal's carbides, nitrides, oxides and phosphides free to grow and one atomic layer of the film within reach. Any carbon of its own can also become graphite, with no barrier, in a third such run, and in no other. In those three its own O, and its N except on a nitride, are crowded as its other fragments are. No other solid has a surface of its own, so the model can miss the growth of an oxide that ends a real window. The cycles ended sooner only where they repeated exactly, or were very slow to integrate. Any others are marked as still changing if their deposit varied by over 5% plus 0.005 atoms a nm² in the last 30, unless they swing. A swing's mean can depend on the time steps. Bare foreign adatoms that are under 1e-20 a site name no solid, unless the face also holds islands of them, or bare carbon chains.", "crowding": "A fragment's binding weakens as in DFT's layers of it, or of one with the same two or more atoms other than H, and steeply beyond the densest, which a small cell can make too sharp for a large ligand. Any other, and NH3, is raised by the layer's spreading pressure times its van der Waals footprint, and if it's volatile by at most its binding. Any attraction in DFT's layers is left out, unless single atoms gather into islands. A gas with a calculated vapour pressure counts as volatile above 1e-4 Pa, a sharp switch that can itself start or stop the growth. Only this cycle's own layers lend their curves, so another cycle on this face may crowd the same fragment differently. A molecule that may lie on top of the layer takes almost no room, so one that evaporates slowly can pile up past a layer. A metal complex's saddle is raised as its reactants are, and any other by the mean of its two sides. There are no hydrogen bonds between unlike species, so NH3 and H2O are hindered too much. In 5678 of our rev-vdW-DF2 calculations of a fragment or a saddle in a layer of another, made after this rule was chosen, the mean rise was 0.52 eV, and 0.80 eV by this rule, whose mean error was 0.50 eV (77% of the rises' mean size). 40% of those layers were of O, CO, Cl or F, and 75% on pure metals. A full layer can jam, since a step's products need their whole size in it, which can give a false lack of growth. Growth can be very sensitive to those sizes: making one residue 7% smaller cut one cycle's a hundredfold, and giving fragments that differ only in H their own sizes, in place of one, moved some onsets by over 200 K, in several functionals alike. The model also assumes that H crowds only H, that bare metal atoms crowd only each other, that a co-reactant's own O, N, halogen, Si, B, Al or Zn species crowd only each other (but for O beside a halide or oxide precursor), and that all the rest crowd each other. In DFT's layers those groups do crowd each other. The assumption stands in for a real layer's defects and for reactions on top of it, so the groups' amounts can add up to more than a real face holds. One further run has a single group. Where a layer was calculated in two cells, and its lone fragment binds more strongly in the wider one than in the narrower, that gain is left out, as is any smaller repulsion."}, "checks_against_measurements": ["This model missed our pass mark against published processes (70% of each outcome right, and temperatures within 50 K, better than guessing their median and 75% in order). So did an earlier version, whose cases guided its changes. It ran at its own doses, on flat faces, and is fitted to no case, but wasn't built blind to any. Growth counted, self-limited or not, at any temperature that the paper tried, unless one foreign solid stayed favoured. The figures are rev-vdW-DF2's. Its new cases are too few for a pass. Of 6 processes that grew the metal, it grew it in 3, but all of those are just old cases with one more dose. In 6 that grew an oxide or a nitride, it grew no metal, but nothing else either. For 7 precursors, its temperatures of decomposition were a mean 219 K from the published ones (42% of the absolute temperature; +162 K with its sign), or 120 K (23%; +40 K) if their carbon can become graphite, against 85 K for guessing their median. Many of the published ones are only upper bounds, and one is disputed. On the old cases, which are no test of the changes, it grew the metal in 19 of the 24 that did (RPBE in 4, and rev-vdW-DF2 in 2 if every adsorbate crowds every other), and wrongly in 3 of the 11 that didn't. It was off by 78 K (16%; +58 K) in 18 lowest reported temperatures of growth, against 47 K for guessing, and by 267 K (50%; +255 K) in 8 of decomposition, or 126 K (24%; +37 K) with graphite, against 86 K. Temperatures outside 50 to 650 °C count as those ends, and without graphite 9 of the 15 precursors didn't decompose below 650 °C. Most of the processes that grew the metal burn the ligands of Ru, Rh or Ir, and none confirms the model's growth from a chloride, or of a silicide or an aluminide.", "The model also missed our pass mark on published processes for Co, Cu, Ni, Pt, W and four nitrides, with no silicide or aluminide among them. They were listed beforehand, but the model was then changed after runs on closely related cycles, and a few weren't calculated. In rev-vdW-DF2 it grew the metal in 13 of 15 that did (7 if every adsorbate crowds every other, and 4 in RPBE), though two of those were only a Cu precursor's own decomposition. The count stayed at 13 until more of nitrogen's steps were added, which made it 14, but that came after these results had been seen, so the gain is no test. It grew the metal in just 2 of 12 more that had been set aside as poorer tests. It grew a conducting nitride in 2 of 10 that did, and only from 450 °C. Of 28 that gave an oxide, another nitride or nothing, it wrongly grew the conductor in 11 (4 with that crowding), and nothing in 14. With O₂ or O₃ as the only co-reactant, all 12 processes of Co, Cu, Ni and W really gave oxides, but it gave the metal in 7. It was off by a mean 122 K (23% of the absolute temperature; +89 K with its sign) in 11 lowest reported temperatures of growth, most of all on the nitrides, against 79 K for guessing their median. In 11 temperatures of decomposition, many only bounds and none on Cu or Ni, it was off by 264 K (51%; +264 K), or 135 K (26%; +84 K) with graphite, against 66 K. Those figures count as 650 °C the 2 that didn't grow below that, and the 7 that didn't decompose (1 with graphite).", "Against the tabulated enthalpies of 26 whole reactions of 12 precursors (halides, carbonyls and RuO₄), for each molecule of precursor, the mean absolute error was 1.57 eV (47% of the mean size) in rev-vdW-DF2, 1.59 (47%) in r²SCAN+rVV10, 1.94 (57%) in optB88-vdW and 1.76 (52%) in RPBE. Every one was too far uphill in every method, so the methods' spread doesn't show this error. VASP repeated three of them in all but RPBE, and was a further 0.05 to 0.36 eV uphill (2% to 13% of the error). In rev-vdW-DF2, 93 differences between them of over 0.3 eV (5.1 on average) were 15% off, and 95% had the right sign. So rev-vdW-DF2 missed our pass mark (0.5 eV and 15%). For 3 that burn two precursors' ligands, the mean absolute error was 5.53 eV (8.9% of the mean size) in rev-vdW-DF2, 4.46 (7.1%) in r²SCAN+rVV10, 5.67 (9.1%) in optB88-vdW and 4.88 (7.8%) in RPBE. So rev-vdW-DF2 missed our pass mark (the same).", "Against 15 barriers of small molecules on Ru, Rh, Ir and NiAl, derived from measurements (three are those of functionals that match molecular beams, one of them RPBE), the mean absolute error was 0.41 eV (46% of the mean size) in rev-vdW-DF2, 0.50 (55%) in r²SCAN+rVV10, 0.35 (39%) in optB88-vdW and 0.16 (18%) in RPBE. On average rev-vdW-DF2 put the 7 from the gas 0.56 eV (77%) too low, the 5 splittings on the surface 0.29 eV (31%) too low and the 3 recombinations 0.28 eV (22%) too high. In rev-vdW-DF2, 29 differences between them of over 0.2 eV (0.87 on average) were 58% off, and 86% had the right sign. So rev-vdW-DF2 missed our pass mark (0.2 eV and 25%, with differences under 50% off and 85% right in sign). RPBE met it. Trends between faces are barely tested. No measured case had a halogen, a precursor or a large ligand, or was on Mo or a silicide.", "Against 9 binding energies of H, O and small molecules on Ru, Rh and Ir, derived from measurements, the mean absolute error was 0.33 eV (29% of the mean size) in rev-vdW-DF2, 0.49 (43%) in r²SCAN+rVV10, 0.33 (29%) in optB88-vdW and 0.29 (25%) in RPBE. In rev-vdW-DF2, all of them were too strong. RPBE's error is mostly that of NH₃ and two alkanes, which it binds too weakly or not at all. In rev-vdW-DF2, 7 differences between them of over 0.2 eV (0.61 on average) were 25% off, and 100% had the right sign. So rev-vdW-DF2 missed our pass mark (0.2 eV and 25%, with differences under 50% off and 85% right in sign). Trends between faces are barely tested. No measured case had a halogen, a precursor or a large ligand, or was on Mo or a compound."], "this_network": {"fragments": 50, "steps": {"with a saddle": 79, "with an estimated top": 2, "dropped, since a fragment of theirs falls apart by itself": 1, "left out for want of a value": 1}, "layers": 12, "left_out": ["C2H5* → CH3* + CH2*"]}, "how_steps_are_given": "Each functional's list is the reaction energy and the barrier (electronic, in eV), and log10 of the rate constant per second at 200, 300 and 400 °C. All are for the bare face, and count from reactants that lie apart, so crowding changes them. A rate is the constant times each reactant's coverage, and a landing's is for one site at its dose's pressure. The bonds and the prefactor are rev-vdW-DF2's, and the prefactor goes with the electronic barrier at 300 °C. The lists of fastest steps rank only scissions, chosen transfers and desorption, and not additions or most other reverse steps, which may be faster.", "cycle": {"simulation": "rev-vdW-DF2's at 250 °C", "outcome": "unlimited growth, with solid C favoured", "its last cycle's balance for each Ir atom, to two figures, without traces but with side reactions, which an endless supply of gas can make huge": "Ir(CH2CHCH2)(CO)3(g) + 0.15 HCOOH(g) → Ir(s) + 0.14 CO2(g) + 1.5 C2H2(g) + 3 CO(g) + 1.1 H2(g)", "doubt": "For its gases to leave at 250 °C, the model's crowding has to weaken their binding: C2H2's by at least 1.8 eV. On a real face they may stay, or react in another way.", "route": "One closed route along that cycle's net flows, for one unit of Ir. Others run beside it, so its net reaction needn't be the balance. On balance this route takes up no HCOOH.", "net": {"reaction": "Ir(CH2CHCH2)(CO)3(g) → Ir(s) + 3/2 C2H2(g) + 3 CO(g) + H2(g)", "electronic energy, and free energy at 200, 300 and 400 °C with each gas at 1 bar, in eV": {"rev-vdW-DF2": [5.31, 1.82, 1.19, 0.56], "r²SCAN+rVV10": [5.68, 2.19, 1.56, 0.93], "optB88-vdW": [5.16, 1.66, 1.04, 0.41], "RPBE": [5.03, 1.54, 0.92, 0.29]}, "agreement": "The functionals agree on the sign at 300 °C, where they differ by up to 0.64 eV, or 54% of its mean size.", "by_other_methods": {"about": "Enthalpy at 298 K, partly from measurement. The gases and the solid's free atoms are in each method, in Gaussians, with rev-vdW-DF2's vibrations. The atoms condense by their elements' measured enthalpies of sublimation (CRC Handbook, 2000), and a compound forms from its elements in rev-vdW-DF2. It has no spin–orbit coupling, whose lowering of a heavy atom would put deposition further downhill. No rate or simulation uses it. Against the tabulated enthalpies of 12 reductions of gaseous halides and oxides by H₂, the mean absolute error was 0.46 eV (20% of the mean size) in ωB97M-V, 0.55 (23%) in ωB97M(2) and 0.35 (15%) in CCSD(T). So ωB97M-V missed our pass mark (0.5 eV and 15%). On the 26 reactions by which the slabs' methods were checked, the mean absolute error was 0.72 eV (21% of the mean size) in ωB97M-V, 0.85 (25%) in ωB97M(2) and 0.32 (9.4%) in CCSD(T). On the 3 that burn ligands, the mean absolute error was 1.68 eV (2.7% of the mean size) in ωB97M-V, 1.68 (2.7%) in ωB97M(2) and 0.32 (2.1%) in CCSD(T) (on the 1 that gave a value). No scored case had Rh or Ir.", "enthalpy_at_25_°C_eV": {"CCSD(T)": 4.14, "ωB97M-V": 4.03, "ωB97M(2)": 4.87}}}, "doses": [{"dose": "Ir(CH2CHCH2)(CO)3", "sum": "Ir(CH2CHCH2)(CO)3(g) → Ir(s) + 3/2 C2H2(g) + 3 CO(g) + H2(g)", "steps": [{"step": "Ir(CH2CHCH2)(CO)3(g) → Ir(CH2CHCH2)(CO)3*", "rev-vdW-DF2": [-5.11, 0.0, 3.7, 3.6, 3.6], "r²SCAN+rVV10": [-5.78, 0.0, 3.7, 3.6, 3.6], "optB88-vdW": [-5.0, 0.0, 3.7, 3.6, 3.6], "RPBE": [-2.99, 0.0, 3.7, 3.6, 3.6]}, {"step": "Ir(CH2CHCH2)(CO)3* → Ir(CH2CHCH)(CO)3* + H*", "rev-vdW-DF2": [-0.47, 0.5, 9.5, 10.1, 10.5], "r²SCAN+rVV10": [-0.56, 0.44, 10.2, 10.7, 11.0], "optB88-vdW": [-0.38, 0.66, 7.9, 8.8, 9.4], "RPBE": [-0.38, 0.63, 8.1, 9.0, 9.6], "bonds_at_the_saddle": "C–H 1.45 Å", "log10_prefactor": 14.5}, {"step": "Ir(CH2CHCH)(CO)3* → Ir(CO)3* + CH2CHCH*", "rev-vdW-DF2": [-0.39, 0.14, 11.3, 11.6, 11.7], "r²SCAN+rVV10": [-0.52, 0.13, 11.4, 11.6, 11.8], "optB88-vdW": [-0.35, 0.13, 11.3, 11.6, 11.8], "RPBE": [-0.43, 0.12, 11.5, 11.8, 11.9], "bonds_at_the_saddle": "Ir–C 2.59 Å", "log10_prefactor": 12.8}, {"step": "Ir(CO)3* → Ir(CO)2* + CO*", "rev-vdW-DF2": [-0.24, 0.15, 11.9, 12.1, 12.4], "r²SCAN+rVV10": [-0.27, 0.14, 11.9, 12.2, 12.4], "optB88-vdW": [-0.3, 0.1, 12.4, 12.6, 12.7], "RPBE": [-0.46, 0.02, 13.0, 13.1, 13.1], "bonds_at_the_saddle": "Ir–C 2.49 Å", "log10_prefactor": 13.5}, {"step": "Ir(CO)2* → Ir(CO)* + CO*", "note": "Its top is the highest of several saddles.", "rev-vdW-DF2": [-0.19, 0.08, 11.7, 11.9, 11.9], "r²SCAN+rVV10": [-0.24, 0.09, 11.7, 11.8, 11.9], "optB88-vdW": [-0.21, 0.1, 11.6, 11.7, 11.8], "RPBE": [-0.19, 0.19, 10.6, 11.0, 11.2], "bonds_at_the_saddle": "Ir–C 2.16 Å", "log10_prefactor": 12.6}, {"step": "CH2CHCH* → CHCHCH* + H*", "rev-vdW-DF2": [-0.57, 0.08, 12.8, 12.9, 12.9], "r²SCAN+rVV10": [-0.63, 0.07, 13.0, 13.0, 13.0], "optB88-vdW": [-0.56, 0.1, 12.6, 12.7, 12.7], "RPBE": [-0.53, 0.1, 12.6, 12.7, 12.8], "bonds_at_the_saddle": "C–H 1.47 Å", "log10_prefactor": 13.6}, {"step": "CHCHCH* → C2H2* + CH*", "rev-vdW-DF2": [-0.63, 0.96, 3.3, 5.0, 6.2], "r²SCAN+rVV10": [-0.71, 0.93, 3.6, 5.2, 6.4], "optB88-vdW": [-0.52, 1.0, 2.8, 4.6, 5.9], "RPBE": [-0.61, 0.99, 3.0, 4.8, 6.0], "bonds_at_the_saddle": "C–C 2.02 Å", "log10_prefactor": 13.4}, {"step": "Ir(CO)* → Ir* + CO*", "rev-vdW-DF2": [-0.05, 0.49, 7.5, 8.4, 9.0], "r²SCAN+rVV10": [-0.08, 0.48, 7.6, 8.4, 9.0], "optB88-vdW": [-0.08, 0.49, 7.5, 8.3, 9.0], "RPBE": [0.03, 0.63, 6.0, 7.1, 7.9], "bonds_at_the_saddle": "Ir–C 2.40 Å", "log10_prefactor": 12.6}, {"step": "CO* → CO(g)", "times": "3", "rev-vdW-DF2": [2.24, 2.24, -7.5, -3.5, -0.7], "r²SCAN+rVV10": [2.48, 2.48, -10.0, -5.6, -2.5], "optB88-vdW": [2.2, 2.2, -7.1, -3.2, -0.4], "RPBE": [1.87, 1.87, -3.6, -0.3, 2.0], "log10_prefactor": 16.2}, {"step": "CH* → C* + H*", "times": "1/2", "rev-vdW-DF2": [0.09, 1.03, 3.5, 5.2, 6.5], "r²SCAN+rVV10": [0.01, 1.06, 3.3, 5.0, 6.3], "optB88-vdW": [0.13, 1.09, 2.9, 4.8, 6.1], "RPBE": [0.14, 1.08, 3.0, 4.8, 6.1], "bonds_at_the_saddle": "C–H 1.46 Å", "log10_prefactor": 14.3}, {"step": "CH* + C* → CHC*", "times": "1/2", "rev-vdW-DF2": [0.58, 1.93, -7.6, -4.0, -1.4], "r²SCAN+rVV10": [0.71, 2.06, -8.9, -5.1, -2.4], "optB88-vdW": [0.47, 1.88, -7.0, -3.5, -1.0], "RPBE": [0.56, 1.91, -7.3, -3.8, -1.3], "bonds_at_the_saddle": "C–C 1.95 Å", "log10_prefactor": 13.0}, {"step": "CHC* + H* → C2H2*", "times": "1/2", "rev-vdW-DF2": [-0.21, 0.73, 5.1, 6.5, 7.4], "r²SCAN+rVV10": [-0.11, 0.81, 4.2, 5.8, 6.8], "optB88-vdW": [-0.27, 0.73, 5.1, 6.5, 7.4], "RPBE": [-0.26, 0.72, 5.2, 6.6, 7.5], "bonds_at_the_saddle": "C–H 1.47 Å", "log10_prefactor": 12.9}, {"step": "C2H2* → C2H2(g)", "times": "3/2", "rev-vdW-DF2": [3.71, 3.71, -21.8, -15.0, -10.3], "r²SCAN+rVV10": [4.03, 4.03, -25.2, -17.8, -12.7], "optB88-vdW": [3.55, 3.55, -20.1, -13.6, -9.0], "RPBE": [2.96, 2.96, -13.8, -8.4, -4.6], "log10_prefactor": 17.6}, {"step": "2 H* → H2*, with no saddle by assumption", "note": "Many starts of H2* fell apart as they relaxed on the learned potential PET-MAD, so the simulation lets it split and rejoin with no saddle, beside any path that has one. DFT didn't test that.", "reaction_energy_eV": {"rev-vdW-DF2": 1.24, "r²SCAN+rVV10": 1.51, "optB88-vdW": 1.13, "RPBE": 1.04}}, {"step": "H2* → H2(g)", "rev-vdW-DF2": [0.05, 0.05, 11.7, 11.6, 11.6], "r²SCAN+rVV10": [0.07, 0.07, 11.5, 11.5, 11.4], "optB88-vdW": [0.06, 0.06, 11.5, 11.5, 11.5], "RPBE": [-0.03, 0.0, 12.6, 12.3, 12.2], "log10_prefactor": 12.1}, {"step": "Ir* → Ir(s)", "reaction_energy_eV": {"rev-vdW-DF2": -0.85, "r²SCAN+rVV10": -0.91, "optB88-vdW": -0.74, "RPBE": -0.7}}]}]}, "competing_reactions": {"fastest_steps_of_each_reactant_and_ligand": {"Ir(CH2CHCH2)(CO)3*": [{"step": "Ir(CH2CHCH2)(CO)3* → Ir(CH2CHCH2)(CO)* + 2 CO*, with no saddle by assumption", "note": "Many starts of Ir(CH2CHCH2)(CO)3* fell apart as they relaxed on the learned potential PET-MAD, so the simulation lets it split and rejoin with no saddle, beside any path that has one. DFT didn't test that.", "reaction_energy_eV": {"rev-vdW-DF2": -0.91, "r²SCAN+rVV10": -1.05, "optB88-vdW": -0.92, "RPBE": -1.1}}, {"step": "Ir(CH2CHCH2)(CO)3* → Ir(CH2CHCH2)(CO)2* + CO*", "rev-vdW-DF2": [-0.4, 0.08, 12.3, 12.4, 12.5], "r²SCAN+rVV10": [-0.45, 0.06, 12.5, 12.6, 12.7], "optB88-vdW": [-0.43, 0.07, 12.4, 12.5, 12.6], "RPBE": [-0.59, 0.04, 12.7, 12.7, 12.8], "bonds_at_the_saddle": "Ir–C 2.50 Å", "log10_prefactor": 13.1}, {"step": "Ir(CH2CHCH2)(CO)3* → Ir(CH2CHCH)(CO)3* + H*", "values": "as above"}, {"step": "Ir(CH2CHCH2)(CO)3* → Ir(CH2CHCH2)(CO)3(g)", "rev-vdW-DF2": [5.11, 5.11, -34.2, -24.8, -18.2], "r²SCAN+rVV10": [5.78, 5.78, -41.3, -30.7, -23.2], "optB88-vdW": [5.0, 5.0, -33.0, -23.8, -17.4], "RPBE": [2.99, 2.99, -11.7, -6.2, -2.4], "log10_prefactor": 20.1}], "HCOOH*": [{"step": "HCOOH* → HCOO* + H*", "rev-vdW-DF2": [-0.8, 0.33, 10.6, 11.0, 11.3], "r²SCAN+rVV10": [-0.95, 0.35, 10.3, 10.7, 11.1], "optB88-vdW": [-0.8, 0.3, 10.9, 11.2, 11.5], "RPBE": [-0.62, 0.32, 10.7, 11.0, 11.3], "bonds_at_the_saddle": "O–H 1.85 Å", "log10_prefactor": 13.9}, {"step": "HCOOH* → HCO* + OH*", "rev-vdW-DF2": [-0.74, 0.23, 9.6, 9.9, 10.2], "r²SCAN+rVV10": [-0.94, 0.19, 9.9, 10.2, 10.5], "optB88-vdW": [-0.69, 0.23, 9.6, 9.9, 10.2], "RPBE": [-0.32, 0.49, 6.7, 7.6, 8.2], "bonds_at_the_saddle": "C–O 1.87 Å", "log10_prefactor": 11.9}, {"step": "HCOOH* → COOH* + H*", "rev-vdW-DF2": [-0.95, 0.38, 8.9, 9.5, 10.0], "r²SCAN+rVV10": [-1.14, 0.36, 9.1, 9.7, 10.1], "optB88-vdW": [-0.88, 0.44, 8.4, 9.0, 9.5], "RPBE": [-0.8, 0.53, 7.3, 8.2, 8.8], "bonds_at_the_saddle": "C–H 1.18 Å", "log10_prefactor": 12.9}, {"step": "HCOOH* → HCOOH(g)", "rev-vdW-DF2": [0.85, 0.85, 7.8, 9.3, 10.3], "r²SCAN+rVV10": [1.06, 1.06, 5.6, 7.4, 8.7], "optB88-vdW": [0.87, 0.87, 7.6, 9.1, 10.1], "RPBE": [0.2, 0.2, 13.0, 13.1, 13.1], "log10_prefactor": 16.7}], "CH2CHCH2*": [{"step": "CH2CHCH2* → CH2CHCH* + H*", "rev-vdW-DF2": [-0.36, 0.31, 10.9, 11.3, 11.6], "r²SCAN+rVV10": [-0.56, 0.23, 11.8, 12.0, 12.2], "optB88-vdW": [-0.23, 0.39, 10.0, 10.6, 11.0], "RPBE": [-0.2, 0.38, 10.1, 10.7, 11.0], "bonds_at_the_saddle": "C–H 1.51 Å", "log10_prefactor": 14.0}], "CO*": [{"step": "CO* → CO(g)", "values": "as above"}, {"step": "CO* → C* + O*", "rev-vdW-DF2": [0.7, 2.12, -10.3, -6.5, -3.8], "r²SCAN+rVV10": [0.64, 2.19, -11.0, -7.1, -4.3], "optB88-vdW": [0.81, 2.15, -10.7, -6.8, -4.0], "RPBE": [1.04, 2.48, -14.2, -9.7, -6.5], "bonds_at_the_saddle": "C–O 2.00 Å", "log10_prefactor": 12.1}]}, "the_precursor_alone": {"about": "One dose and purge of the precursor on the clean face at 400 °C, in rev-vdW-DF2's simulation.", "gases_given_off_less_taken_up_per_nm2": {"CO(g)": 230, "C2H2(g)": 110, "H2(g)": 80, "Ir(CH2CHCH2)(CO)3(g)": -76}, "left_on_each_nm2": {"C*": 3.4, "CHC*": 1.9, "C2*": 1.5}, "doubt": "For its gases to leave at 400 °C, the model's crowding has to weaken their binding: C2H2's by at least 1.2 eV. On a real face they may stay, or react in another way.", "one_of_its_routes": "Ir(CH2CHCH2)(CO)3(g) → Ir(s) + 3/2 C2H2(g) + 3 CO(g) + H2(g)", "steps": [{"step": "Ir(CH2CHCH2)(CO)3(g) → Ir(CH2CHCH2)(CO)3*", "values": "as above"}, {"step": "Ir(CH2CHCH2)(CO)3* → Ir(CH2CHCH)(CO)3* + H*", "values": "as above"}, {"step": "Ir(CH2CHCH)(CO)3* → Ir(CO)3* + CH2CHCH*", "values": "as above"}, {"step": "Ir(CO)3* → Ir(CO)2* + CO*", "values": "as above"}, {"step": "Ir(CO)2* → Ir(CO)* + CO*", "values": "as above"}, {"step": "CH2CHCH* → CHCHCH* + H*", "values": "as above"}, {"step": "CHCHCH* → C2H2* + CH*", "values": "as above"}, {"step": "Ir(CO)* → Ir* + CO*", "values": "as above"}, {"step": "CO* → CO(g)", "times": "3", "values": "as above"}, {"step": "CH* → C* + H*", "times": "1/2", "values": "as above"}, {"step": "CH* + C* → CHC*", "times": "1/2", "values": "as above"}, {"step": "CHC* + H* → C2H2*", "times": "1/2", "values": "as above"}, {"step": "C2H2* → C2H2(g)", "times": "3/2", "values": "as above"}, {"step": "2 H* → H2*, with no saddle by assumption", "values": "as above"}, {"step": "H2* → H2(g)", "values": "as above"}, {"step": "Ir* → Ir(s)", "values": "as above"}]}, "by_thermodynamics": {"about": "Each reactant's most favourable overall reaction by itself or with the film, whatever its rate, among the calculated solids and this network's gases, by rev-vdW-DF2's free energy at 300 °C.", "Ir(CH2CHCH2)(CO)3": {"reaction": "Ir(CH2CHCH2)(CO)3(g) → Ir(s) + 13/4 C(s) + 3/2 CO2(g) + 5/4 CH4(g)", "electronic energy, and free energy at 200, 300 and 400 °C with each gas at 1 bar, in eV": {"rev-vdW-DF2": [-3.53, -4.22, -4.36, -4.49], "r²SCAN+rVV10": [-3.64, -4.33, -4.47, -4.6], "optB88-vdW": [-3.45, -4.14, -4.28, -4.41], "RPBE": [-2.73, -3.43, -3.56, -3.69]}, "agreement": "The functionals agree on the sign at 300 °C, where they differ by up to 0.91 eV, or 22% of its mean size."}, "HCOOH": {"reaction": "HCOOH(g) → 3/4 CO2(g) + 1/4 CH4(g) + 1/2 H2O(g)", "electronic energy, and free energy at 200, 300 and 400 °C with each gas at 1 bar, in eV": {"rev-vdW-DF2": [-0.48, -0.78, -0.84, -0.9], "r²SCAN+rVV10": [-0.51, -0.81, -0.87, -0.93], "optB88-vdW": [-0.5, -0.8, -0.86, -0.92], "RPBE": [-0.62, -0.92, -0.98, -1.04]}, "agreement": "The functionals agree on the sign at 300 °C, where they differ by up to 0.14 eV, or 16% of its mean size."}}, "decomposition_in_the_gas": {"method": "Single points in Gaussian bases in our DFT code, on PBE0-D3(BJ) structures, for the single steps that a search with the learned potential OrbMol-v2 found likeliest. Saddles have transition-state theory's rates, and bonds that break without one a ceiling, from rejoining at every collision. The rates are for 10 Pa of the vapour in 100 Pa of N2, and are forward ones alone, so less is lost where the products rejoin. Surfaces, chains and routes of several steps aren't counted, and can be far faster. Against 5 measured rates of silanes' and aluminium alkyls' eliminations at high pressure, the rates were off by a mean factor of 18.1 in ωB97M-V, 19.8 in PBE0-D3(BJ) and 86.0 in r²SCAN-D4. As free-energy barriers, in ωB97M-V, 8 differences between them of over 0.2 eV (0.68 on average) were 29% off, and 100% had the right sign. So ωB97M-V missed our pass mark (tenfold, with differences under 50% off and 85% right in sign). No transition metal's rate was checked, nor the slowing at low pressure. These rates aren't in the simulation.", "Ir(CH2CHCH2)(CO)3": {"fastest_at_400_°C": "Ir(CH2CHCH2)(CO)3 → Ir(CH2CHCH2)(CO)2 + CO", "log10 of a ceiling on the calculated channels' forward rate per second at 200, 300 and 400 °C": {"ωB97M-V": [6.3, 6.6, 6.7], "PBE0-D3(BJ)": [5.6, 6.2, 6.6], "r²SCAN-D4": [5.3, 6.1, 6.5], "ωB97M(2)": [5.9, 6.4, 6.7], "CCSD(T)": [6.3, 6.7, 6.7]}}, "HCOOH": {"fastest_at_400_°C": "HCOOH → H2O + CO", "log10 of the calculated channels' forward rate per second at 200, 300 and 400 °C": {"ωB97M-V": [-18.4, -13.1, -9.4], "PBE0-D3(BJ)": [-18.0, -12.8, -9.1], "r²SCAN-D4": [-16.7, -11.7, -8.2], "ωB97M(2)": [-18.3, -13.0, -9.3], "CCSD(T)": [-18.4, -13.1, -9.3]}}}}, "simulated_growth": {"about": "Simulated every 25 °C. Growth is the metal's atoms a nm² in the last cycle, and counts from 0.15. It's unlimited, as in chemical vapour deposition, if it's over 30 or if a dose of the precursor by itself still deposits over a quarter as much after 200 to 1,900 s of it, on the shared steps, which lack any traps or routes that this cycle's add. That deposit may then still be changing, by tenfold or more. What one reactant deposits otherwise is named at about that share, and etching is a net loss of the metal. Such rates assume an endless supply of gas. Self-limited growth needn't be saturated, since the cycle may clear the residues that stop a reactant by itself. A window is where growth is self-limited, the metal's share of the deposit is within 9 at.% of the film's, the precursor doesn't go on depositing with its residues, and no foreign solid is named. One is named only if it's favoured at the end of every dose (in unlimited growth, of the precursor's), among the elements and the incomplete set of compounds, nearly all binary, that were calculated. The face also has to hold over one atom a nm² of each of its foreign elements, even if only in whole ligands, so a solid may be favoured within a window too. Of several, the one that gains most for each of its atoms is named, though another may be more stable. Where the cycles swing, and no solid passes that test in all of them, one that passes it in over half of them is named. All four functionals put every checked deposition from a halide, a carbonyl or RuO4 too far uphill, by about half of its enthalpy's mean size, so a lack of growth, or etching, may be false even where they agree.", "doubt": "As the precursor lands, a ligand already lets go of much of its hold on the metal, so its binding includes that, and its first barriers aren't those of the whole molecule. Whether a search finds such a form is partly chance, and can make similar precursors' binding differ by over 2 eV. The precursor's carbon has no sink in the model's main runs, so any that stays shuts the face, and limits the growth by assumption. A lack of deposition by the precursor alone, or a window's upper end, is therefore no sign that it's stable. In the other limit, if its carbon can also become graphite with no barrier, which may be too easy, the precursor alone first goes on depositing at 175 °C in rev-vdW-DF2. Only bare C atoms and chains become graphite, so any other fragments can jam the face, and delay that by over 100 K. At 525 °C in RPBE the cycles don't settle, but swing, and their mean is given. Such swings need the model's uniform layer, and may not be real.", "rev-vdW-DF2": {"outcomes": {"50 to 225 °C": "no growth of Ir, with solid C favoured", "250 to 650 °C": "unlimited growth, with solid C favoured"}, "°C": [100, 150, 200, 250, 300, 350, 400], "Ir in a cycle": [0, 0, 0.013, 0.2, 2.4, 17, 72], "Ir from the precursor alone, with no sink for its carbon": [0, 0, 0.014, 0.17, 2.3, 17, 73], "Ir from the precursor alone, if its residues can form solids, and its carbon graphite, with no barrier": [0, 0.14, 5.9, 38, 440, 3800, 25000], "C left in broken ligands by its first dose": [15, 15, 13, 12, 12, 12, 10], "at_225_°C_where_the_cycles_give_no_growth": {"left_on_each_nm2": {"CHC*": 5.3, "C*": 2.1, "CCO*": 0.067}, "most_limiting_step": "C2H2* → C2H2(g), in the dose and purge of Ir(CH2CHCH2)(CO)3. Its barrier on the bare face is 3.71 eV. Made ten times faster both ways, it raises the growth a few cycles later from 0.041 to 0.34, the most of 12 tried that pile up no residue. Over the last 20 of 200 more cycles the mean growth is 0.28 with that haste, and 0.041 without."}}, "r²SCAN+rVV10": {"outcomes": {"50 to 250 °C": "no growth of Ir, with solid C favoured", "275 to 650 °C": "unlimited growth, with solid C favoured"}, "°C": [100, 150, 200, 250, 300, 350, 400], "Ir in a cycle": [0, 0, 0.0078, 0.05, 0.76, 6.7, 42], "Ir from the precursor alone, with no sink for its carbon": [0, 0, 0.008, 0.048, 0.66, 6.9, 44], "Ir from the precursor alone, if its residues can form solids, and its carbon graphite, with no barrier": [0, 0.038, 4.1, 18, 200, 1800, 11000], "C left in broken ligands by its first dose": [9.3, 15, 14, 13, 13, 12, 12], "at_250_°C_where_the_cycles_give_no_growth": {"left_on_each_nm2": {"CHC*": 6.0, "C*": 0.89, "H*": 0.25, "CCO*": 0.17}, "most_limiting_step": "C2H2* → C2H2(g), in the dose and purge of Ir(CH2CHCH2)(CO)3. Its barrier on the bare face is 4.03 eV. Made ten times faster both ways, it raises the growth a few cycles later from 0.05 to 0.32, the most of 14 tried that pile up no residue. Over the last 20 of 200 more cycles the mean growth is 0.28 with that haste, and 0.05 without."}}, "optB88-vdW": {"outcomes": {"50 to 175 °C": "no growth of Ir, with solid C favoured", "200 to 650 °C": "unlimited growth, with solid C favoured"}, "°C": [100, 150, 200, 250, 300, 350, 400], "Ir in a cycle": [0, 0.028, 0.17, 3.2, 19, 63, 180], "Ir from the precursor alone, with no sink for its carbon": [0, 0, 0.23, 3.1, 20, 63, 180], "Ir from the precursor alone, if its residues can form solids, and its carbon graphite, with no barrier": [0, 0.051, 5.2, 20, 230, 2200, 14000], "earlier_cycles_that_did_grow_where_the_last_doesn't,_if_ten_or_more": {"50 °C": 11}, "C left in broken ligands by its first dose": [15, 15, 14, 12, 12, 11, 9.3], "at_175_°C_where_the_cycles_give_no_growth": {"left_on_each_nm2": {"CHC*": 4.3, "C*": 1.8, "CCO*": 1.0, "C2H2*": 0.33}, "most_limiting_step": "C2H2* → C2H2(g), in the dose and purge of Ir(CH2CHCH2)(CO)3. Its barrier on the bare face is 3.55 eV. Made ten times faster both ways, it raises the growth a few cycles later from 0.052 to 0.29, the most of 10 tried that pile up no residue. Over the last 20 of 200 more cycles the mean growth is 0.14 with that haste, and 0.049 without."}}, "RPBE": {"outcomes": {"50 to 450 °C": "no growth of Ir, with solid C favoured", "475 to 500 °C": "self-limited growth, with solid C favoured", "525 to 650 °C": "self-limited growth"}, "°C": [100, 150, 200, 250, 300, 350, 400], "Ir in a cycle": [0, 0, 0.0067, 0, 0, 0, 0.0059], "Ir from the precursor alone, with no sink for its carbon": [0, 0, 0.0063, 0.0071, 0, 0, 0], "Ir from the precursor alone, if its residues can form solids, and its carbon graphite, with no barrier": [0.029, 0.2, 6.5, 57, 630, 5000, 28000], "where_the_layer_swings_from_cycle_to_cycle_so_that_the_last_ones'_mean_is_given": "475 to 525 °C", "C left in broken ligands by its first dose": [11, 11, 9.8, 9.8, 8.2, 6.9, 7.0], "at_400_°C_where_the_cycles_give_no_growth": {"left_on_each_nm2": {"C*": 6.8}, "most_limiting_step": "C2H2* → C2H2(g), in the dose and purge of HCOOH. Its barrier on the bare face is 2.96 eV. Made ten times faster both ways, it raises the growth a few cycles later from 0.0059 to 0.026, the most of 23 tried that pile up no residue. Over the last 20 of 200 more cycles the mean growth is 0.026 with that haste, and 0.0059 without."}}, "rev-vdW-DF2, if every adsorbate crowds every other": {"50 to 225 °C": "no growth of Ir, with solid C favoured", "250 to 650 °C": "unlimited growth, with solid C favoured"}}, "one_simulated_cycle": {"about": "Cycle 87 of rev-vdW-DF2's simulation at 250 °C, on each nm². Only the largest amounts are given.", "doses": [{"dose": "Ir(CH2CHCH2)(CO)3", "gases_given_off_less_taken_up": {"CO(g)": 0.52, "C2H2(g)": 0.29, "H2(g)": 0.21, "Ir(CH2CHCH2)(CO)3(g)": -0.2}, "left_after_its_purge": {"CHC*": 4.9, "C*": 2.6, "CCO*": 0.094}}, {"dose": "HCOOH", "gases_given_off_less_taken_up": {"CO(g)": 0.079, "HCOOH(g)": -0.029, "CO2(g)": 0.027, "H2(g)": 0.022, "C2H2(g)": 0.01}, "left_after_its_purge": {"CHC*": 4.9, "C*": 2.6}}]}, "simulated_window_up_to_400_°C": {"rev-vdW-DF2": "none", "r²SCAN+rVV10": "none", "optB88-vdW": "none", "RPBE": "none", "agreement": "No functional has one.", "rev-vdW-DF2, if every adsorbate crowds every other": "none", "rev-vdW-DF2, if the steps whose tops weren't found have no barrier": "none"}}